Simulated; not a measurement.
{"formula": "BaAl2O(BO3)2", "space_group": "R32", "property": "point defect", "of": {"defect": "Si on Al's site"}, "method": {"name": "r²SCAN supercell at one k-point, searched from several starting structures in PBEsol, corrected for its size, and set against HSE06's band edges", "program": "VASP 6.6.1, with our DFT code for the band edges and the permittivity, and pydefect 0.10.1 for the correction", "known_error": "Twenty donors' levels were 0.15 eV from measured ones on average, but the seven deeper than 0.1 eV were 0.4 off and the worst 1.4; formation energies were 0.5 eV off for Schottky and Frenkel pairs, nearly all in halides, and a like calculation of neutral oxygen vacancies was 0.8 eV off."}, "notes": ["Charges from +1 to −1 were calculated, in a supercell of 48 atoms whose images lie 10.0 Å apart. There, at one mean-value k-point, away from Γ, VASP relaxed twelve defect structures with PBEsol, and then, with r²SCAN, the best at each charge that the defect held. A relaxation stops, often at its first step in the second functional, once it is predicted to gain under 4 meV more in the first or 8 meV in the second, and that gain is counted. One that runs out of steps may have up to 50 meV left. The size correction (after Kumagai and Oba) uses a static permittivity of 4.9 to 6.2 by axis.", "The remaining notes are on the crystal's structure and ground state.", "The gap in r²SCAN is typically 20 to 30% too narrow, by our tests."], "caution": "Some of these results are doubtful; see the notes after them.", "structure": {"cell": {"a": 5.022, "c": 24.519}, "sites": [["Ba", "3a", 0, 0, 0], ["Al", "6c", 0, 0, 0.4315], ["B", "6c", 0, 0, 0.2632], ["O", "3b", 0, 0, 0.5], ["O", "18f", 0.0269, 0.5748, 0.9328]], "relaxed_in": "r²SCAN", "starting_structure": "a calculated one from the Materials Project"}, "values": {"host_band_gap_eV": 6.39, "stable_charges": [1, 0, -1], "transition_levels": [{"charges": "+1/0", "above_valence_band_eV": 4.99, "below_conduction_band_eV": 1.39, "kind": "electron localised at the defect"}, {"charges": "0/-1", "above_valence_band_eV": null, "below_conduction_band_eV": null}], "formation_energy_with_fermi_level_at_valence_band_top_eV": {"+1": -3.32, "0": 1.67, "-1": 7.66}, "formation_energy_with_fermi_level_in_mid_gap_eV": -0.12, "growth_for_these_energies": {"favours_the_defect": "most", "chemical_potentials_from_elements_at_0_K_eV": {"Si": -0.81, "Al": -1.73}, "in_equilibrium_with": ["the phases into which the crystal would decompose, in its place", "solid Al₂O₃ from the Materials Project", "solid Ba₇Al₆₄O₁₀₃ from the Materials Project", "solid Ba₆Al₄(B₆O₁₃)(B₆O₁₄)(BO₃)₂", "solid B₆O from the Materials Project", "solid BaAl₂Si₂O₈ from the Materials Project"]}, "unpaired_electrons": {"+1": 0, "0": 1, "-1": 0}, "capture_of_a_carrier": {"charge_before": 0, "captures": "hole", "zero_phonon_line_eV": 4.99, "relaxation_energy_eV": 2.51, "mean_phonon_energy_meV": 94, "huang_rhys_factor": null, "classical_barrier_to_nonradiative_capture_eV": 0.62, "emission_peak_if_radiative_eV": 2.49, "emission_width_at_300_K_eV": 1.17}}, "ground_state": {"method": "r²SCAN", "program": "our DFT code", "energy_above_hull_meV_per_atom": 18, "magnetic_order": "none"}, "notes_on_the_results": {"notes": ["Aligned by the mean electrostatic potential, HSE06's valence-band top lies 0.82 eV below r²SCAN's, and its conduction-band bottom 0.31 eV above r²SCAN's, whose gap is 5.26 eV with the supercell's settings. Unless it is said below, a deep level stays put while those edges move, so its depth changes by that edge's shift.", "At the level (+1/0) the electron is localised on a single B (one with 3 O neighbours). Its energy is taken from the orbital that it fills, in the distorted cell with that orbital empty, since r²SCAN would spread it out, and moves with the conduction-band bottom from r²SCAN to HSE06. The level (0/−1) isn't settled, since if the localised electron comes out too deep, it comes out too near the conduction band. The crossing (+1/−1) doesn't depend on that, and lies 5.49 eV above the valence-band top.", "At a charge of +1, it has 4 O at 1.57 to 1.65 Å, where Al had 4 O at 1.68 to 1.77 Å. At a charge of −1, it has 3 O at 1.64 to 1.79 Å, where Al had 4 O at 1.68 to 1.77 Å (of which 1 O is now 3.71 Å away), and lies 1.3 Å off the site, and one O atom has moved 0.9 Å away from the defect's site. At a charge of 0 the defect has the localised electron. 55% of its orbital is on one B, with 38% in all on three O nearby. The B's 3 bonds to O, of 1.36 to 1.42 Å, lengthen by between 0.09 and 0.14 Å. The B moves 0.51 Å out of the plane of those three.", "These energies put the crystal 18 meV per atom above its competing phases of other formulas, which is within the functional's error, so it is taken as level with them, which narrows the chemical potentials' range or fixes them.", "At a charge of 0 the defect can capture a hole from the valence-band top, which frees 4.99 eV. The atoms then move, by 4.9 amu^½ Å in mass-weighted distance, and give 2.51 eV to phonons, so the emission peaks at 2.49 eV. Of that relaxation, 0.50 eV is the correction for the cell's size, mostly for the ions' polarisation beyond it. The motion and its forces are only those within the cell. By the forces that set off that motion, the phonons' mean energy is 94 meV, and so the Huang–Rhys factor is 27. That makes the band 1.14 eV wide at half its height in the cold, and 1.17 eV at 300 K. The two states' parabolas cross 0.62 eV up, which is the classical barrier to capture without light. Any error in HSE06's gap passes into these energies. Stiff modes rule the phonons' mean energy, and far softer ones the atoms' motion, so that Huang–Rhys factor can't be trusted. The hole is taken from its band's edge, though by this method it first traps itself in this crystal, by 1.17 eV, which would lower the zero-phonon line by as much. In our tests in GaN, this method's emission peaks were 0.15 to 0.9 eV too low.", "By this method an electron also traps itself in the perfect crystal, by perhaps 0.16 eV, so no more than the rest of its depth binds it to the defect.", "These numbers aren't settled, and are only for information. Counted from the valence-band top, the runs put the level (0/−1) at 5.99 eV.", "O₂ is taken as no richer than at 1000 K and 1 bar, and all else is at 0 K. With the Fermi level less than 3.32 eV above the valence-band top its energy is below zero, so it would form until it had pushed the Fermi level back.", "The charge 0 may not be stable, since its electron moves with a band edge that may lie far beyond HSE06's. Only the nearest neighbours are listed, so longer bonds may be left out. HSE06 often makes so wide a gap too narrow, by a few tenths of an eV or, in the widest, by over 2 eV, so levels may lie further from one edge or both than is given, and one just inside the true gap may be missed. The edges' error also passes into the formation energies of charged states, and of those with a shallow or localised carrier."]}, "run_times": {"this_property": ["Our DFT code, r²SCAN single point (12 atoms, 64 k-points): 7 s on 4 vCPUs (AMD EPYC).", "Our DFT code, HSE06 single point with band energies (12 atoms, 32 k-points, bands at 1 k-point): 22 s on 16 vCPUs (AMD EPYC).", "Our DFT code, r²SCAN single point with band energies (12 atoms, 108 k-points, bands at 4 k-points): 10 s on 4 vCPUs (AMD EPYC).", "Our DFT code, r²SCAN DFPT Γ-point phonons, permittivity and Born charges with their ground state (12 atoms, 64 k-points, further k-points of its own for the field's response): 19 s on 16 vCPUs (AMD EPYC).", "pydefect, finite-size charge corrections, 17 runs: 2 to 4 s each on 4 vCPUs, summing to 47 s.", "Its runs, timed or not, include those on the perfect crystal, and any on an element, but not those behind its hull of competing phases."]}}